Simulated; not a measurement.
{"formula": "SrSnF4", "space_group": "P4/nmm", "property": "Mössbauer parameters", "of": {"nucleus": "119Sn"}, "method": {"name": "r²SCAN+rVV10", "program": "dft", "known_error": "In our tests its isomer shifts missed 27 measured ones by 0.12 mm/s on average, and its splittings were typically a quarter off, and too large for tin(II)."}, "notes": ["The parameters are for atoms at rest. The splitting has the sign of eQVzz, for the excited nucleus's tabulated quadrupole moment Q of −132 mb (Stone, IAEA, INDC(NDS)-0833, 2021).", "The isomer shift is against CaSnO₃ or SnO₂, from the density at the nucleus by a straight line that is fitted to measured shifts. How well it ranks similar crystals hasn't been tested.", "Spin–orbit coupling is left out, which can move the gradients at and beside Sn. In our tests it moved some heavy elements' by next to nothing, and Bi's in Bi₂Se₃ by over half.", "The remaining notes are on the crystal's structure and ground state.", "The gap of a halide in r²SCAN+rVV10 is typically 25 to 35% too narrow, by our tests."], "caution": "The crystal's structure or ground state is in some doubt; see the notes after the results.", "structure": {"origin_choice": 2, "cell": {"a": 4.232, "c": 10.268}, "sites": [["Sr", "2c", 0.25, 0.25, 0.1224], ["Sn", "2c", 0.25, 0.25, 0.628], ["F", "2a", 0.75, 0.25, 0], ["F", "2c", 0.25, 0.25, 0.8291], ["F", "4f", 0.75, 0.25, 0.303]], "relaxed_in": "r²SCAN+rVV10", "starting_structure": "a calculated one from the Materials Cloud three-dimensional crystals database, as copied in the data set Massive Atomic Diversity"}, "values": {"sites": {"Sn": {"isomer_shift_mm_per_s": 3.12, "quadrupole_splitting_mm_per_s": 2.29, "Vzz_1e21_V_per_m2": -27.7, "asymmetry": 0, "Vzz_axis": "along c (towards a neighbouring F)"}}}, "ground_state": {"method": "r²SCAN+rVV10", "program": "dft", "energy_above_hull_meV_per_atom": 15, "magnetic_order": "none"}, "notes_on_the_results": {"notes": ["By Löwdin's projections, Sn's valence shell holds 1.63 s and 1.28 p electrons, of which the p orbital along the axis of Vzz holds 0.61 electrons, and the two across it 0.34 each on average. These counts move charge from anions to cations, so they compare only between sites with like neighbours, and to about 0.03 electron. They can explain a change of tens of percent in a gradient, but no smaller one. In a few test crystals an s electron was worth about +3.6 mm/s of shift, and a p electron −0.4.", "The remaining notes are on the crystal's structure and ground state.", "Learned potentials relaxed some other structures of this formula and put them higher, and DFT didn't calculate them, so one may still be lower."]}, "run_times": {"this_property": ["r²SCAN+rVV10 single point with electric field gradients (12 atoms, 196 k-points): 8 s on 4 vCPUs (AMD EPYC).", "r²SCAN+rVV10 single point (12 atoms, 196 k-points): 8 s on 4 vCPUs (AMD EPYC).", "Together these used 64 vCPU-seconds."]}}